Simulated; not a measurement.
{"formula": "TiCl2", "space_group": "P-3m1", "property": "electronic permittivity and Born charges", "method": {"name": "HSE06 perturbation theory, with the ions held, on the structure from r²SCAN+U+rVV10 (U = 1.4 eV on Ti), in its magnetic order and averaged over that order's domains", "program": "dft", "known_error": "In our tests of HSE06 on 15 magnetic insulators, beside four in which it gave no value or didn't finish, the electronic permittivity was typically 6% from the measured one, and no crystal's mean error was much over 10%, except in two compounds of Eu, whose values were 20 and 51% too high, but no tested crystal was made of layers or chains."}, "notes": ["The indices and the reflectance, at normal incidence, hold well below the gap and above the vibrations, and the polarisability is by Clausius and Mossotti's relation. A single permittivity is a mean over directions, and the single index and the reflectance follow from the mean electronic permittivity. The principal indices are listed lowest first, and the birefringence is their spread.", "Tensors have x along a and y in the plane of a and b, and a Born tensor is that of the atom at its site's listed position, with a row for each direction of the field.", "The structure's stability wasn't tested in HSE06.", "The remaining notes are on the crystal's structure and ground state.", "In our tests on five chlorides and bromides, the gap in r²SCAN with a U was up to 1.5 eV too narrow.", "r²SCAN+U+rVV10 can choose the wrong magnetic order, or give one to a crystal that really has none."], "caution": "The crystal's structure or ground state is in some doubt; see the notes after the results.", "structure": {"cell": {"a": 3.705, "c": 5.792}, "sites": [["Ti", "1a", 0, 0, 0], ["Cl", "2d", "1/3", "2/3", 0.2416]], "relaxed_in": "r²SCAN+U+rVV10 (U = 1.4 eV on Ti)", "starting_structure": "a calculated one from the Materials Project"}, "values": {"electronic_permittivity": 3.44, "refractive_index": 1.86, "principal_refractive_indices": [1.684, 1.935, 1.935], "birefringence": 0.251, "reflectance_below_the_gap": 0.09, "electronic_polarisability_Å3_per_formula_unit": 7.38, "electronic_permittivity_tensor": [[3.74, 0, 0], [0, 3.74, 0], [0, 0, 2.84]], "born_charges_e": [{"site": "Ti", "mean": 1.83, "tensor": [[2.1, 0, 0], [0, 2.1, 0], [0, 0, 1.3]]}, {"site": "Cl", "mean": -0.91, "tensor": [[-1.05, 0, 0], [0, -1.05, 0], [0, 0, -0.65]]}]}, "ground_state": {"method": "r²SCAN+U+rVV10", "program": "dft", "energy_above_hull_meV_per_atom": 0, "magnetic_order": "antiferromagnetic", "kind_of_order_is_decided_in_this_method": false}, "notes_on_the_results": {"notes": ["The remaining notes are on the crystal's structure and ground state.", "The crystal's relaxation moved far from the starting structure.", "The lowest calculated mixture of competing phases rests on the fitted energy of Ti, with which that metal's compounds are usually off by 0.1 eV for each of its atoms, and seldom by over 0.3. Alloys and other metal-rich compounds of Ti are left out in r²SCAN+U+rVV10, and one of them might lower the mixture.", "The magnetic order is undecided, since the states that were compared may fill their orbitals differently.", "In its magnetic order, a distortion strains the crystal by up to 0.6%, which is averaged out in the structure that is given."]}, "run_times": {"this_property": ["HSE06 single point (6 atoms, 32 k-points, spin-polarised): 40 s on 16 vCPUs (Intel Xeon).", "HSE06 DFPT permittivity and Born charges with their ground state (6 atoms, 32 k-points, further k-points of its own for the field's response, spin-polarised): 2.0 min on 16 vCPUs (Intel Xeon).", "Together these used 42 vCPU-minutes."]}}